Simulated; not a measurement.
{"formula": "CaPtO3", "space_group": "Pnma", "property": "relaxed structure and formation energy", "method": {"name": "r²SCAN", "program": "our DFT code", "known_error": "On oxides and halides in our tests, it missed measured formation enthalpies by 0.07 eV per atom and volumes by 1% on average. Its competing phases and elements may have used any of our builds. Put on one zero, their energies agreed within 0.13 meV per atom in nine of ten, but about one magnetic run in fifty ended in another state."}, "notes": ["A learned potential took the relaxation's first steps, and DFT finished it. No distortion of lower symmetry was looked for, except any that an order of spins or orbitals brings, so the crystal may be unstable against one.", "The values with spin–orbit coupling rest on a further run, with no atom moved. All the others leave it out. In our tests on six compounds, our DFT code and VASP differed by 0.01 eV per atom on average in the coupling's effect on the formation energy.", "The hull is built from a list of measured and predicted phases of these elements, in the same method. Most of those were relaxed by a learned potential and then loosely by DFT, which in a few left the potential's cell as it was.", "In our tests the cohesive energies of 22 transition metals missed by 0.4 eV per atom on average, and a compound carries its elements' errors in proportion.", "A label such as O1 counts that element's sites, in the structure's order.", "The formation energy is relative to fcc Ca, fcc Pt and O₂ molecules."], "caution": "Some of these results are doubtful; see the notes after them.", "values": {"formation_energy_eV_per_atom": -1.741, "energy_above_hull_meV_per_atom": 52, "cohesive_energy_eV_per_atom": 5.0, "band_gap_eV": 1.03, "gap_is_direct": true, "least_direct_gap_eV": 1.03, "density_g_per_cm3": 8.13, "volume_Å3_per_atom": 11.57, "magnetic_order": "none", "formation_energy_with_spin_orbit_eV_per_atom": -1.759, "band_gap_with_spin_orbit_eV": 0.96, "least_direct_gap_with_spin_orbit_eV": 0.96, "dimensions_of_bonding": 3, "is_polar": false, "nearest_neighbours_Å": {"Pt–O": 2.03, "Ca–O": 2.26}, "neighbours": {"Ca": "8 O at 2.26 to 2.70 Å [1 more O at 3.23 Å]", "Pt": "6 O (2 at 2.03, 2 at 2.04 and 2 at 2.05 Å) [PtO₆ octahedron]", "O1": "2 Pt at 2.03 Å (142° apart) and 2 Ca at 2.26 and 2.31 Å", "O2": "2 Pt at 2.04 and 2.05 Å (144° apart) and 3 Ca (1 at 2.29, 1 at 2.52 and 1 at 2.70 Å)"}, "shortest_distances_of_other_pairs_Å": {"Ca–Pt": 3.1, "Ca–Ca": 3.73, "Pt–Pt": 3.84}, "lowest_mixture_of_other_formulas": [{"formula": "Ca2Pt3O8", "space_group": "R-3m", "share_of_atoms": 0.65, "formation_energy_eV_per_atom": -1.543, "structure_is_from": "the Materials Project"}, {"formula": "Ca2PtO4", "space_group": "Pbam", "share_of_atoms": 0.35, "formation_energy_eV_per_atom": -2.213, "structure_is_from": "OQMD"}], "energy_above_that_mixture_meV_per_atom": 36}, "measured": ["Measured on CaPtO3 (Cmcm): volume 11.40 Å³/atom (diffraction)."], "structure": {"cell": {"a": 5.652, "b": 7.673, "c": 5.333}, "sites": [["Ca", "4c", 0.0703, 0.25, 0.4775], ["Pt", "4a", 0, 0, 0], ["O", "4c", 0.4575, 0.25, 0.6153], ["O", "8d", 0.1957, 0.5566, 0.6876]], "relaxed_in": "r²SCAN", "before_relaxation": {"source": "a calculated one from the Open Quantum Materials Database", "space_group": "Pnma", "cell": {"a": 5.692, "b": 7.7, "c": 5.345}, "sites": [["Ca", "4c", 0.0724, 0.25, 0.4761], ["Pt", "4a", 0, 0, 0], ["O", "4c", 0.4536, 0.25, 0.6208], ["O", "8d", 0.1946, 0.5592, 0.6855]]}}, "notes_on_the_results": {"notes": ["Through its 8 O, Ca shares faces with 2 Pt, edges with 4 Ca and 4 Pt, and corners with 6 Ca and 2 Pt. Through its 6 O, Pt shares faces with 2 Ca, edges with 4 Ca, and corners with 2 Ca and 6 Pt (Pt–O–Pt 142 to 144°).", "The crystal lies 52 meV per atom above another structure of this formula, a measured one (COD 9010961) in space group Cmcm. That structure has a formation energy of −1.793 eV per atom and 11.4 Å³ per atom, and is listed with 10 atoms in its primitive cell. On its own mesh of k-points, that structure's gap is 1.7 eV in r²SCAN.", "No moments survive from a start with parallel spins.", "The band gap is direct, at Γ.", "In our tests on compounds of Rh, Ir, Pd, Pt or Au with oxygen or a halogen, so narrow a gap in r²SCAN was typically 45 to 65% narrower than HSE06's, which may itself be too wide."]}, "run_times": {"relaxation_and_ground_state": ["The learned potential PET-MAD, first guess at the structure, which DFT may not use (20 atoms): 19 s on 4 vCPUs (Intel Xeon).", "Our DFT code, r²SCAN single point, 3 runs (20 atoms): from 12 s (24 k-points) to 31 s (180 k-points) on 4 vCPUs (Intel Xeon), summing to 57 s.", "Our DFT code, r²SCAN relaxation (20 atoms, 36 k-points, 5 steps): 16 s on 4 vCPUs (Intel Xeon).", "Our DFT code, r²SCAN single point with band energies (20 atoms, 36 k-points, bands at 72 k-points): 14 s on 16 vCPUs (Intel Xeon).", "Our DFT code, r²SCAN single point with band energies (20 atoms, 36 k-points, bands at 22 k-points): 21 s on 4 vCPUs (Intel Xeon).", "Our DFT code, r²SCAN+SOC single point with band energies (20 atoms, 24 k-points, bands at 12 k-points): 19 s on 16 vCPUs (Intel Xeon).", "Together these used 16 vCPU-minutes."]}}